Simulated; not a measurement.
{"formula": "YScZnAl", "space_group": "F-43m", "property": "plasma frequency and Fermi velocity", "method": {"name": "r²SCAN", "program": "The DFT code and BoltzTraP2 26.3.1", "known_error": "In our tests on 28 metals, its plasma frequencies missed the measured ones by 13% in the median and were mostly too high, most of all in the magnets Fe and FeSn, at 1.7 and 2.6 times the measured."}, "notes": ["BoltzTraP2 interpolated the bands from 220 irreducible k-points. The sums over the Fermi surface are at 300 K, without spin–orbit coupling. The plasma frequency is Drude's, unscreened. All electrons are taken to have one mean free path λ, which isn't calculated. Correlations that make electrons heavier are left out."], "structure": {"cell": {"a": 6.954}, "sites": [["Y", "4a", 0, 0, 0], ["Sc", "4b", 0.5, 0.5, 0.5], ["Zn", "4c", 0.25, 0.25, 0.25], ["Al", "4d", 0.75, 0.75, 0.75]], "relaxed_in": "r²SCAN", "starting_structure": "a calculated one from the Alexandria database"}, "values": {"plasma_frequency_eV": 3.42, "rms_fermi_velocity_1e5_m_per_s": 4.01, "resistivity_times_mean_free_path_1e-16_ohm_m2": 17.9}, "ground_state": {"method": "r²SCAN", "program": "dft", "energy_above_hull_meV_per_atom": 24, "magnetic_order": "none"}, "notes_on_the_results": {"notes": ["On their own k-mesh, these sums have 0.59 states per eV and atom at the Fermi level."]}, "run_times": {"this_property": ["r²SCAN single point with band energies, 5 runs (4 atoms, 8×8×8 k-mesh): from 8 s (bands at 45 k-points) to 17 s (bands at 320 k-points) on 4 vCPUs (AMD EPYC), summing to 63 s.", "BoltzTraP2, band interpolation and Boltzmann transport, 3 runs (4 atoms, 3 bands): from 4 s (45 irreducible k-points) to 8 s (220 irreducible k-points) on 4 vCPUs (Intel Xeon), summing to 16 s.", "Together these used 5.3 vCPU-minutes."]}}